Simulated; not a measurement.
{"formula": "LiCd2IO6", "space_group": "R-3", "property": "band gap", "method": {"name": "HSE06, without phonons or spin–orbit coupling, but for the values that name the coupling", "program": "dft", "known_error": "In our tests on 31 oxides and halides of Zn, Cd, Ga, In, Ge, Sn or Sb, HSE06's gap was nearly always narrower than the measured one, by 0.55 eV on average."}, "notes": ["The change that spin–orbit coupling makes to the gap is from HSE06 made self-consistent with it."], "values": {"band_gap_eV": 3.36, "gap_type": "direct", "valence_top_at": "Γ", "conduction_bottom_at": "Γ", "least_direct_gap_eV": 3.36, "band_gap_with_spin_orbit_eV": 3.36, "least_direct_gap_with_spin_orbit_eV": 3.36}, "structure": {"cell": {"a": 5.468, "c": 13.473}, "sites": [["Li", "3a", 0, 0, 0], ["Cd", "6c", 0, 0, 0.2585], ["I", "3b", 0, 0, 0.5], ["O", "18f", 0.0304, 0.4159, 0.2478]], "relaxed_in": "r²SCAN", "starting_structure": "a calculated one from the Alexandria database"}, "ground_state": {"method": "r²SCAN", "program": "dft", "energy_above_hull_meV_per_atom": 0, "band_gap_eV": 2.26, "band_gap_with_spin_orbit_eV": 2.26, "magnetic_order": "none"}, "run_times": {"this_property": ["HSE06 single point with band energies (10 atoms, 98 k-points, bands at 2 k-points): 15 s on 16 vCPUs (Intel Xeon).", "HSE06 single point (10 atoms, 3×3×3 k-mesh): 7 s on 16 vCPUs (Intel Xeon).", "HSE06+SOC single point (10 atoms, 3×3×3 k-mesh): 27 s on 16 vCPUs (Intel Xeon).", "Together these used 13 vCPU-minutes."]}}